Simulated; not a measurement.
{"formula": "HfRh2Cu", "space_group": "Fm-3m", "property": "plasma frequency and Fermi velocity", "method": {"name": "r²SCAN", "program": "The DFT code and BoltzTraP2 26.3.1", "known_error": "In our tests on 28 metals, its plasma frequencies missed the measured ones by 13% in the median and were mostly too high, most of all in the magnets Fe and FeSn, at 1.7 and 2.6 times the measured."}, "notes": ["BoltzTraP2 interpolated the bands from 120 irreducible k-points. The sums over the Fermi surface are at 300 K, without spin–orbit coupling. The plasma frequency is Drude's, unscreened. All electrons are taken to have one mean free path λ, which isn't calculated. Correlations that make electrons heavier are left out."], "values": {"plasma_frequency_eV": 4.54, "rms_fermi_velocity_1e5_m_per_s": 4.15, "resistivity_times_mean_free_path_1e-16_ohm_m2": 10.5}, "structure": {"cell": {"a": 6.189}, "sites": [["Hf", "4a", 0, 0, 0], ["Rh", "8c", 0.25, 0.25, 0.25], ["Cu", "4b", 0.5, 0.5, 0.5]], "relaxed_in": "r²SCAN", "starting_structure": "a calculated one from the Alexandria database"}, "ground_state": {"method": "r²SCAN", "program": "dft", "energy_above_hull_meV_per_atom": 57, "magnetic_order": "none"}, "notes_on_the_results": {"notes": ["On their own k-mesh, these sums have 0.68 states per eV and atom at the Fermi level.", "The remaining notes are on the crystal's structure and ground state.", "The crystal lies 57 meV per atom above another structure of this formula, one from Alexandria in space group P4/mmm."]}, "run_times": {"this_property": ["r²SCAN single point with band energies, 3 runs (4 atoms, 9×9×9 k-mesh): from 7 s (bands at 56 k-points) to 15 s (bands at 320 k-points) on 4 vCPUs (Intel Xeon), summing to 34 s.", "BoltzTraP2, band interpolation and Boltzmann transport, 2 runs (4 atoms, 3 bands): 12 s (56 irreducible k-points) and 12 s (120 irreducible k-points) on 4 vCPUs (AMD EPYC).", "Together these used 3.9 vCPU-minutes."]}}